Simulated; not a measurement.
{"formula": "CaGaF5", "space_group": "C2/c", "property": "large polarons", "method": {"name": "r²SCAN, by Fröhlich's model and Feynman's solution of it, from the band masses, the Born charges and the vibrations at Γ", "program": "dft", "known_error": "In our tests on six simple semiconductors and halides, the electrons' coupling lay within 20% of the value that follows from measurements in five (listed by Devreese, arXiv:cond-mat/0004497) and was half of it in CuCl (whose measured phonon we took from memory), and holes, edges of d or f bands and compounds of Pb, Bi or Po weren't tested."}, "notes": ["Masses are in electron masses, at the polar phonons' energy from each band edge, and α is the Fröhlich coupling. The model leaves out short-range forces, which can trap a carrier whatever its α.", "Here k is in the reciprocal vectors of the cell that is given.", "The remaining notes are on the crystal's structure and ground state.", "The gap of a halide in r²SCAN is typically 25 to 35% too narrow, by our tests."], "caution": "Some of these results are doubtful; see the notes after them.", "values": {"electron_frohlich_coupling": 4.13, "electron_polaron_binding_meV": 232, "electron_polaron_mass_m_e": 1.6, "hole_frohlich_coupling": 13.3, "hole_polaron_binding_meV": null, "hole_polaron_mass_m_e": null, "mean_longitudinal_polar_phonon_meV": 53}, "structure": {"cell": {"a": 8.915, "b": 6.408, "c": 7.56, "beta": 115.21}, "sites": [["Ca", "4e", 0, 0.4552, 0.25], ["Ga", "4a", 0, 0, 0], ["F", "4e", 0, 0.0739, 0.25], ["F", "8f", 0.0127, 0.2924, 0.9714], ["F", "8f", 0.2271, 0.0206, 0.6173]], "relaxed_in": "r²SCAN", "starting_structure": "a calculated one, made by putting other elements into a structure from the Materials Project or the Crystallography Open Database and relaxing it with the learned potential PET-OMat"}, "ground_state": {"method": "r²SCAN", "program": "dft", "energy_above_hull_meV_per_atom": 0, "magnetic_order": "none"}, "notes_on_the_results": {"notes": ["ε∞ is 2.06 and ε₀ is 6.36, and 1/ε∞ − 1/ε₀, as a mean over directions, is 0.326. The longitudinal polar modes that screen most lie between 33 and 82 meV.", "Electrons, at Γ: the conductivity mass is 0.60, and α uses ⟨√m⟩² = 0.60. Summed over the polar modes, α is 4.13, and with a mean phonon of 53 meV the length √(ħ/2mω) is 11.0 Å. The polaron is bound by 232 meV, and its mass is 1.6.", "Holes, at Γ: the conductivity mass is 5.5, and α uses ⟨√m⟩² = 6.1. Summed over the polar modes, α is 13.34, and with a mean phonon of 53 meV the length √(ħ/2mω) is 3.4 Å. The polaron is bound by 1140 meV, and its mass is 4200. With the band's anisotropy, the coupling is taken to add to the polaron's mass as α = 14.86 would in a round band. By direction and band, the masses run from about 3.4 to 14 or more, so one mass stands for them only roughly. The polaron's binding and mass count as no value, since so strongly coupled a carrier may well trap itself and hop, which a large polaron's model doesn't describe. Another valley at the zone-boundary point k = (0.5, 0.5, 0), 0.08 eV further from the gap, is left out."]}, "run_times": {"this_property": ["r²SCAN DFPT Γ-point phonons, permittivity and Born charges with their ground state (14 atoms, 60 k-points, further k-points of its own for the field's response): 28 s on 16 vCPUs (Intel Xeon).", "r²SCAN single point with band energies (14 atoms, 60 k-points, bands at 105 k-points): 11 s on 16 vCPUs (Intel Xeon).", "r²SCAN single point with band energies, 3 runs (14 atoms, 60 k-points): from 10 s (bands at 8 k-points) to 15 s (bands at 9 k-points) on 4 vCPUs (Intel Xeon), summing to 37 s.", "Together these used 13 vCPU-minutes."]}}